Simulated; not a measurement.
{"molecule": "La(SH)", "what": "The cross section and rate for the ionisation of (sulfanyl)lanthanum by electrons, with its polarisability, in the gas", "formula": "HLaS", "ligands": {"SH": "sulfanyl"}, "about": "Each species is calculated as one molecule in vacuum, in its lowest form found. Molecules are chosen to fill series, and some have never been made.", "series": ["The ions of M(SH), in the gas", "The ions of LaX, in the gas", "The ions of La(SH)ₙ, in the gas"], "method": {"structure": "The lowest form found of the neutral, a singlet, from starts that the learned potential OrbMol-v2 proposed. It was relaxed in ωB97X-D3(BJ), in PySCF.", "cross_section": "The binary-encounter-Bethe (BEB) model of Kim and Rudd (Phys. Rev. A 50, 3954), a formula with no fitted constant, on the binding and kinetic energies of Hartree–Fock orbitals from PySCF 2.15.1. Those are in def2-TZVP. The level with the largest share (94%) of the orbital that ωB97X-D3(BJ)'s ion lacks is moved to ωB97M-V's vertical ionisation energy, as is any that lies above that, and the others keep Hartree–Fock's energies, which are often too deep. The rates depend strongly on those levels, so they're rougher than the peak. It's the total over all the ions that a collision gives, but leaves out excitation followed by autoionisation. Orbitals of like energies are listed together. Atoms beyond Ne have that basis uncontracted, and SBKJC core potentials, after Huo and Kim (Chem. Phys. Lett. 319, 576). Ionisation from those cores is left out.", "on_G₀W₀'s_levels": "The same sum, on ωB97X-D3(BJ)'s orbitals in that basis, with their binding energies from PySCF's G₀W₀ (density-fitted, by analytic continuation), and with no level moved. Each estimates a band of the photoelectron spectrum, without spin–orbit coupling, though beyond about 20 eV a real band often breaks up into satellites. Levels that DFT puts deeper than 40 eV only keep DFT's energies, and are marked so. A level's make-up is Löwdin's, in the free atoms' orbitals. Each spin has levels of its own, which only roughly stand for the ion's multiplets.", "dipole_and_polarisability": "ωB97M-V without its VV10 term, in PySCF, with all electrons in x2c-TZVPPall and diffuse functions. The polarisability is the electronic part alone, from the dipole in small static fields."}, "checks_against_measurements": ["On 1 measured peak cross section of a transition metal's compound, BEB on Hartree–Fock's levels is off by 0.30 Å² (2.0%), but that is too few to judge. BEB on G₀W₀'s levels is off by 9.7%.", "The rates, and the cross sections away from the peak, aren't checked.", "On 23 measured first photoelectron bands of transition metals' compounds (mostly closed shells), G₀W₀ is off by a mean of 0.25 eV (2.6%) and at most 0.7 eV, which passes the limit of 5% that was set beforehand. Their deeper levels aren't checked.", "On 16 measured polarisabilities (of hydrides, halides, three metallocenes and OsO4), ωB97M-V is off by a mean of 0.31 Å³ (3.6%), which passes the limit of 6% that was set beforehand, as do its trends. It had no case like this one, so this counts as unchecked."], "doubts": ["Some of these results are doubtful; see the notes after them."], "vertical_ionisation_energy_eV": {"ωB97M-V": 5.57, "PBE0-D3(BJ)": 5.59, "r²SCAN-D4": 5.6, "B2GP-PLYP-D3(BJ)": 5.63, "CCSD(T)": 5.7}, "Hartree–Fock_orbitals_[binding_eV,kinetic_eV,electrons]": [[5.4, 9.6, 1, "moved to the ionisation energy"], [5.8, 11.9, 1], [9.6, 16.7, 2], [10.1, 20.1, 2], [13.8, 18.0, 2], [24.2, 14.9, 2], [28.1, 24.5, 3], [28.8, 22.1, 3], [49.1, 17.1, 2]], "BEB_cross_section_Å²": {"8 eV": 2.22, "10 eV": 3.76, "12 eV": 5.52, "15 eV": 7.6, "20 eV": 9.9, "30 eV": 11.8, "50 eV": 12.6, "70 eV": 12.0, "100 eV": 10.8, "200 eV": 7.7, "500 eV": 4.2, "1000 eV": 2.47}, "its_peak": {"eV": 46, "Å²": 12.6}, "BEB_rate_coefficient_for_Maxwellian_electrons_m³_per_s": {"kT = 2 eV": {"value": 4.8e-15, "with_the_methods'_highest_and_lowest_ionisation_energies": [4.6e-15, 4.8e-15]}, "kT = 3 eV": {"value": 1.7e-14, "with_the_methods'_highest_and_lowest_ionisation_energies": [1.6e-14, 1.7e-14]}, "kT = 5 eV": {"value": 5.5e-14, "with_the_methods'_highest_and_lowest_ionisation_energies": [5.3e-14, 5.5e-14]}, "kT = 10 eV": {"value": 1.6e-13, "with_the_methods'_highest_and_lowest_ionisation_energies": [1.5e-13, 1.6e-13]}}, "on_G₀W₀'s_levels": {"G₀W₀_levels_[binding_eV,kinetic_eV,electrons,make-up]": [[5.7, 10.1, 2, "70% La 6s, 27% La 5d"], [9.3, 17.0, 2, "88% S 3p"], [9.8, 20.2, 2, "84% S 3p"], [13.2, 18.1, 2, "56% S 3p, 25% H 1s"], [20.9, 14.1, 2, "66% S 3s"], [26.4, 23.8, 6, "97% La 5p"], [44.8, 17.4, 2, "99% La 5s", "DFT's"]], "BEB_cross_section_Å²": {"8 eV": 2.25, "10 eV": 3.92, "12 eV": 5.77, "15 eV": 7.97, "20 eV": 10.3, "30 eV": 12.5, "50 eV": 13.3, "70 eV": 12.7, "100 eV": 11.4, "200 eV": 8.1, "500 eV": 4.4, "1000 eV": 2.58}, "its_peak": {"eV": 46, "Å²": 13.3}, "BEB_rate_coefficient_for_Maxwellian_electrons_m³_per_s": {"kT = 2 eV": 4.9e-15, "kT = 3 eV": 1.8e-14, "kT = 5 eV": 5.7e-14, "kT = 10 eV": 1.6e-13}, "agreement": "Its first level, at 5.64 eV, is 2% above ωB97M-V's vertical ionisation energy without its spin–orbit shift. Its peak is 6% above that on Hartree–Fock's levels, and its rate at kT = 3 eV is 3% above theirs."}, "in_ωB97M-V": {"dipole_moment_D": 3.58, "mean_polarisability_Å³": 29.4}, "atoms_in_ωB97X-D3(BJ)_Å": "La 0.000 0.000 0.000; S -1.474 1.431 -1.620; H -0.375 2.019 -2.142", "notes_on_the_results": {"doubts": ["In ωB97M-V, La(SH) is a mixture of spins (⟨S²⟩ is 0.26, against 0.00 for a pure singlet), and no energy is corrected for that.", "The lowest state of La(SH)⁺ at the neutral's structure differs from the neutral's by more than one electron's orbital, so a spectrum's first strong band may be another's."]}, "run_times": ["ωB97X-D3(BJ) relaxations of a neutral species, with its vibrations, and its single points in four functionals and with spin–orbit coupling, and its ions at that structure, its Hartree–Fock orbitals and its dipole in small fields, in PySCF (3 atoms): 662 s on 4 vCPUs (AMD EPYC).", "ωB97X-D3(BJ) single points of a neutral and its cation, with the neutral's Hartree–Fock orbitals and G0W0 levels, in PySCF (3 atoms): 46 s on 4 vCPUs (AMD EPYC)."]}